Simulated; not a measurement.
{"material": "amorphous SiO₂/largely crystalline HfO₂ with an oxide layer of 75% Th and 25% Ge", "family": "dipole layers between amorphous silica and largely crystalline hafnia", "design": {"dopant": "Ge", "codopant": "Th", "share": 75}, "added_cations_1e14_per_cm2": {"Ge": 1.81, "Th": 5.44}, "method": "Learned potentials made this structure. NEP89 quenched the two films, and PET-MAD relaxed them, and then, with every mass set to 25 u, melted the middle of the stack at 5000 K, held it at 3200 K for 4.5 ps, cooled it to 1400 K in 9 ps and then to 100 K, and relaxed it. r²SCAN at 500 eV (PAW, Γ point, dipole correction) then relaxed it for up to 12 steps, towards 0.12 eV/Å. Atoms tagged 0 stayed where the potentials put them, and those tagged 2 moved as one body. The undoped stacks' and crystalline oxides' values were calculated beforehand in the DFT code, with the same PAW files. A threshold shift is the vacuum step of a blank, which is the same stack with a layer of HfO₂, less this stack's.", "check_against_measurements": "This method missed its check: for six elements, differences between mean shifts were 0.32 V off, where 0.25 was allowed and predicting no change gives 0.44. That supports a large change's direction, and not its size. The other quantities are unchecked. No measured shift was compared for Ge. No measured shift was compared for Th.", "limits": "There is no silicon channel, gate metal or fixed charge, and the layer was put at the interface by hand. The potentials have no explicit long-range electrostatics. PET-MAD's energies favour large dipoles more than r²SCAN's do, so it probably exaggerates differences between layers. The slab's free faces can set its gap. The melt's height is fixed by an assumed volume for each oxide, which the added thickness mostly repeats.", "note": "This is one small glass. Its step scatters from glass to glass by 0.6 to 1.2 V, depending on the layer, so only the mean of many is a prediction. A state's shares are as the DFT code divides it among the atoms, and another division would give other shares.", "zero_of_the_shifts": "The blank only adds HfO₂ to HfO₂, which should shift nothing, yet its vacuum step lies 0.26 ± 0.05 V from that of the stack with no layer, for an unknown cause. So the zero of these shifts is unsure by about that much, and those from the blank were mostly more negative than the measured ones.", "threshold_shift_of_all_cells_V": {"mean": -0.305, "standard_error": 0.062, "cells": 126, "mean_from_the_stack_with_no_layer": -0.036}, "r2SCAN": {"vacuum_step_hafnia_less_silica_eV": -0.588, "slab_gap_eV": 4.266, "highest_filled_state_shares": {"O": 0.94, "Si": 0.0, "Hf": 0.05, "Th": 0.01, "Ge": 0.0}, "lowest_empty_state_shares": {"O": 0.4, "Si": 0.0, "Hf": 0.59, "Th": 0.01, "Ge": 0.0}, "threshold_shift_V": -0.936, "largest_force_left_eV_per_angstrom": 0.119, "dopants": {"Ge": {"effective_coordination_number": 3.94, "oxygen_bond_angstrom": 1.758, "share_of_its_oxygens_on_Si": 0.25, "share_of_its_oxygens_on_Hf": 0.5}, "Th": {"effective_coordination_number": 5.48, "oxygen_bond_angstrom": 2.324, "share_of_its_oxygens_on_Si": 0.21, "share_of_its_oxygens_on_Hf": 0.76}}, "Si_O_Si_bridges": 43, "oxygens_on_one_Si": 10, "O_O_bonds": 0}, "structure_from_the_learned_potentials": {"cell_angstrom": [10.5, 10.5, 30.0], "elements": "O Si Si O O O Si O O O O Si O Si Si O Si Si O O O Si Si O O O O O O O O O Si O O O Si Si O O O Si O O O O Si O Si O Si O O O O Si O O Si Si O O Si Si O O Si O Si O O O Hf O O Hf O O Hf O O O Hf Hf Hf O O Hf O O Hf O O Hf O O O Hf O O O O O O Hf Hf O O O O O O O O O O O Hf Hf O O O O O O Hf Hf O O Hf O O Hf Hf Hf O O O O Hf O Hf Hf Hf O O O O O Th Th O O O Th Th O O O O O Ge O Th Ge O Th O", "tags": "110111100111101011111011101101111001010000000011000001100111110010010000122122112221122122111222111111122111211212221221112122122211222221111221111111111111111111111111", "positions_angstrom": [[1.295, 2.349, 9.686], [1.692, 7.922, 9.595], [0.545, 3.571, 9.07], [1.35, 1.679, 12.261], [0.104, 4.653, 10.224], [7.178, 2.31, 12.382], [4.442, 3.488, 13.624], [4.433, 6.752, 5.483], [5.133, 9.379, 5.979], [9.248, 0.632, 13.07], [4.873, 5.553, 9.716], [10.068, 6.101, 10.739], [9.528, 3.202, 12.996], [8.955, 9.348, 7.119], [3.637, 0.367, 14.115], [5.259, 4.156, 5.539], [10.278, 6.932, 13.742], [9.062, 9.734, 13.913], [4.64, 3.446, 17.017], [5.725, 1.636, 10.297], [5.606, 4.26, 14.449], [8.358, 6.497, 8.373], [3.575, 9.904, 11.038], [4.864, 3.401, 12.057], [3.006, 4.302, 13.779], [4.256, 7.725, 7.92], [8.685, 6.403, 9.95], [9.987, 6.12, 12.355], [6.817, 6.023, 8.297], [2.862, 0.653, 10.381], [9.544, 10.054, 15.466], [1.198, 0.478, 17.534], [6.037, 0.19, 9.675], [9.848, 2.943, 8.095], [9.446, 10.3, 8.333], [9.119, 6.471, 14.811], [4.066, 5.213, 5.917], [1.358, 1.16, 10.762], [5.896, 3.523, 7.949], [5.955, 1.586, 6.024], [10.474, 4.151, 5.806], [6.244, 3.152, 6.403], [1.408, 8.662, 8.156], [2.59, 8.597, 5.916], [10.284, 9.016, 6.194], [8.441, 7.936, 7.693], [6.153, 2.863, 11.25], [8.998, 1.765, 10.642], [6.064, 0.06, 6.637], [7.864, 3.404, 6.217], [1.165, 8.214, 6.623], [2.559, 4.74, 5.469], [1.379, 4.453, 7.972], [7.596, 10.253, 9.98], [0.195, 0.006, 10.466], [1.242, 4.994, 6.421], [0.971, 6.608, 6.452], [2.448, 6.514, 9.382], [8.773, 1.995, 12.267], [9.183, 0.325, 9.841], [5.117, 9.62, 10.55], [6.816, 4.008, 10.304], [9.262, 3.897, 6.881], [3.867, 6.323, 8.71], [2.653, 8.655, 10.672], [5.434, 0.229, 8.137], [4.122, 8.143, 6.322], [0.365, 7.461, 10.348], [6.134, 4.733, 9.01], [9.126, 5.378, 7.523], [7.634, 10.082, 6.48], [3.843, 5.244, 7.516], [5.636, 0.436, 20.326], [5.539, 7.576, 22.714], [5.538, 10.299, 22.521], [8.904, 2.474, 20.317], [9.039, 7.576, 22.713], [7.291, 5.09, 24.475], [1.084, 9.699, 16.135], [7.63, 3.97, 20.549], [9.041, 10.299, 22.521], [0.288, 2.649, 24.525], [9.039, 3.797, 24.102], [9.0, 5.736, 20.325], [8.586, 0.818, 17.032], [3.788, 5.09, 24.476], [9.037, 2.325, 22.713], [7.237, 5.575, 14.383], [3.788, 7.898, 24.528], [7.288, 2.648, 24.531], [9.606, 9.484, 20.332], [8.935, 2.426, 18.36], [3.813, 0.867, 20.917], [9.04, 9.046, 24.104], [0.289, 7.898, 24.527], [0.29, 10.34, 24.478], [7.372, 9.416, 16.918], [1.896, 4.714, 20.387], [6.731, 1.498, 16.827], [6.005, 9.17, 19.644], [5.817, 2.397, 19.46], [6.041, 7.201, 17.827], [0.193, 8.113, 17.159], [0.288, 5.09, 24.476], [2.039, 3.796, 24.102], [5.346, 5.346, 16.868], [3.569, 3.62, 20.702], [0.041, 1.099, 20.818], [7.289, 10.339, 24.478], [8.89, 7.797, 19.588], [1.713, 3.02, 18.951], [9.04, 5.05, 22.518], [3.734, 8.153, 18.938], [2.04, 10.299, 22.521], [5.539, 5.05, 22.52], [5.539, 2.325, 22.715], [7.471, 1.042, 20.933], [5.539, 3.796, 24.103], [7.288, 6.461, 23.002], [9.058, 10.41, 18.767], [9.883, 2.095, 15.984], [0.358, 6.333, 20.933], [2.039, 2.324, 22.713], [7.045, 6.454, 20.867], [3.789, 2.649, 24.528], [3.788, 1.21, 23.004], [5.442, 4.175, 20.585], [7.289, 7.898, 24.53], [2.038, 5.05, 22.519], [2.039, 9.046, 24.103], [7.286, 5.172, 16.424], [3.905, 6.252, 20.901], [0.288, 6.46, 23.001], [5.54, 9.046, 24.104], [0.287, 1.21, 23.003], [2.038, 7.576, 22.711], [3.789, 10.34, 24.479], [9.198, 5.562, 18.322], [2.108, 0.332, 14.698], [1.824, 7.75, 18.46], [0.998, 9.134, 19.77], [7.288, 1.21, 23.004], [3.788, 6.461, 23.002], [5.359, 7.202, 19.856], [6.175, 7.083, 15.157], [10.326, 3.968, 20.268], [2.67, 8.672, 16.741], [1.766, 5.772, 18.671], [3.756, 10.1, 12.647], [5.07, 9.148, 17.107], [0.811, 2.598, 14.232], [3.624, 6.005, 16.036], [7.56, 9.263, 13.731], [4.492, 0.638, 18.252], [5.682, 8.194, 13.163], [8.416, 7.441, 17.194], [6.855, 6.461, 12.679], [3.852, 7.027, 13.408], [1.062, 4.174, 15.666], [4.675, 9.946, 14.948], [1.264, 6.636, 14.311], [2.909, 6.001, 14.447], [5.319, 5.238, 18.945], [2.011, 0.931, 19.587], [5.41, 2.129, 17.754], [4.051, 1.946, 14.074], [0.1, 3.88, 17.56], [10.16, 8.564, 13.521]]}, "structure_after_r2SCAN": {"cell_angstrom": [10.5, 10.5, 30.0], "elements": "O Si Si O O O Si O O O O Si O Si Si O Si Si O O O Si Si O O O O O O O O O Si O O O Si Si O O O Si O O O O Si O Si O Si O O O O Si O O Si Si O O Si Si O O Si O Si O O O Hf O O Hf O O Hf O O O Hf Hf Hf O O Hf O O Hf O O Hf O O O Hf O O O O O O Hf Hf O O O O O O O O O O O Hf Hf O O O O O O Hf Hf O O Hf O O Hf Hf Hf O O O O Hf O Hf Hf Hf O O O O O Th Th O O O Th Th O O O O O Ge O Th Ge O Th O", "tags": "110111100111101011111011101101111001010000000011000001100111110010010000122122112221122122111222111111122111211212221221112122122211222221111221111111111111111111111111", "positions_angstrom": [[1.273, 2.344, 9.698], [1.669, 7.891, 9.583], [0.545, 3.571, 9.07], [1.437, 1.557, 12.23], [0.091, 4.643, 10.205], [7.156, 2.306, 12.395], [4.303, 3.389, 13.594], [4.433, 6.752, 5.483], [5.133, 9.379, 5.979], [9.219, 0.554, 13.0], [4.874, 5.56, 9.713], [10.045, 6.075, 10.722], [9.563, 3.115, 12.912], [8.955, 9.348, 7.119], [3.545, 0.247, 14.06], [5.259, 4.156, 5.539], [10.199, 6.837, 13.709], [8.981, 9.61, 13.767], [4.501, 3.047, 16.894], [5.726, 1.576, 10.322], [5.429, 4.171, 14.47], [8.358, 6.497, 8.373], [3.544, 9.878, 10.955], [4.799, 3.321, 12.046], [2.886, 4.228, 13.709], [4.256, 7.725, 7.92], [8.657, 6.393, 9.951], [9.961, 6.028, 12.324], [6.817, 6.023, 8.297], [2.829, 0.58, 10.217], [9.404, 9.831, 15.344], [0.97, 0.21, 17.378], [6.034, 0.145, 9.672], [9.848, 2.943, 8.095], [9.446, 10.3, 8.333], [8.982, 6.398, 14.708], [4.066, 5.213, 5.917], [1.362, 1.111, 10.718], [5.896, 3.523, 7.949], [5.955, 1.586, 6.024], [10.474, 4.151, 5.806], [6.244, 3.152, 6.403], [1.408, 8.662, 8.156], [2.59, 8.597, 5.916], [10.284, 9.016, 6.194], [8.441, 7.936, 7.693], [6.119, 2.83, 11.258], [8.927, 1.73, 10.6], [6.064, 0.06, 6.637], [7.864, 3.404, 6.217], [1.165, 8.214, 6.623], [2.559, 4.74, 5.469], [1.379, 4.453, 7.972], [7.584, 10.183, 9.955], [0.166, -0.019, 10.462], [1.242, 4.994, 6.421], [0.971, 6.608, 6.452], [2.435, 6.492, 9.356], [8.735, 1.942, 12.232], [9.158, 0.289, 9.841], [5.086, 9.561, 10.484], [6.774, 3.975, 10.304], [9.262, 3.897, 6.881], [3.867, 6.323, 8.71], [2.632, 8.603, 10.668], [5.434, 0.229, 8.137], [4.122, 8.143, 6.322], [0.338, 7.433, 10.326], [6.134, 4.733, 9.01], [9.126, 5.378, 7.523], [7.634, 10.082, 6.48], [3.843, 5.244, 7.516], [5.522, -0.004, 20.22], [5.42, 7.082, 22.613], [5.418, 9.806, 22.42], [8.802, 2.066, 20.293], [8.919, 7.082, 22.612], [7.171, 4.596, 24.374], [0.955, 9.406, 16.0], [7.497, 3.529, 20.446], [8.922, 9.805, 22.42], [0.168, 2.155, 24.424], [8.919, 3.303, 24.001], [8.88, 5.313, 20.232], [8.462, 0.487, 16.93], [3.668, 4.596, 24.375], [8.917, 1.831, 22.612], [7.112, 5.513, 14.296], [3.668, 7.404, 24.427], [7.169, 2.154, 24.43], [9.523, 9.092, 20.197], [8.852, 1.943, 18.346], [3.693, 0.38, 20.805], [8.92, 8.552, 24.003], [0.17, 7.404, 24.426], [0.17, 9.847, 24.377], [7.198, 9.084, 16.791], [1.838, 4.299, 20.276], [6.64, 1.22, 16.732], [5.861, 8.733, 19.55], [5.672, 1.963, 19.353], [5.95, 6.808, 17.727], [0.092, 7.78, 17.002], [0.168, 4.597, 24.375], [1.92, 3.302, 24.001], [5.228, 4.934, 16.759], [3.48, 3.17, 20.623], [-0.071, 0.622, 20.693], [7.169, 9.845, 24.377], [8.787, 7.366, 19.554], [1.619, 2.622, 18.89], [8.921, 4.556, 22.417], [3.615, 7.69, 18.773], [1.92, 9.805, 22.42], [5.42, 4.556, 22.419], [5.42, 1.831, 22.614], [7.371, 0.583, 20.82], [5.42, 3.303, 24.002], [7.169, 5.967, 22.901], [8.952, 9.857, 18.56], [9.708, 1.884, 15.891], [0.246, 5.884, 20.845], [1.92, 1.83, 22.612], [6.894, 5.987, 20.753], [3.669, 2.155, 24.428], [3.669, 0.716, 22.903], [5.339, 3.757, 20.465], [7.17, 7.404, 24.429], [1.918, 4.556, 22.418], [1.92, 8.552, 24.002], [7.169, 4.979, 16.281], [3.777, 5.784, 20.782], [0.168, 5.966, 22.9], [5.42, 8.552, 24.003], [0.168, 0.716, 22.902], [1.919, 7.082, 22.61], [3.669, 9.846, 24.378], [9.052, 5.173, 18.233], [2.022, 0.113, 14.632], [1.716, 7.343, 18.281], [0.915, 8.733, 19.584], [7.168, 0.716, 22.903], [3.669, 5.967, 22.901], [5.225, 6.779, 19.726], [6.1, 7.054, 15.02], [10.198, 3.553, 20.149], [2.547, 8.432, 16.632], [1.623, 5.374, 18.564], [3.717, 10.098, 12.548], [4.938, 8.696, 16.916], [0.745, 2.4, 14.211], [3.566, 5.852, 16.005], [7.493, 9.163, 13.447], [4.349, 0.218, 18.092], [5.563, 8.093, 13.049], [8.318, 7.167, 17.209], [6.659, 6.294, 12.564], [3.7, 6.972, 13.397], [0.989, 3.94, 15.674], [4.6, 9.804, 14.84], [1.155, 6.547, 14.359], [2.808, 5.899, 14.425], [5.186, 4.813, 18.814], [1.924, 0.514, 19.436], [5.258, 1.719, 17.647], [3.892, 1.85, 14.049], [-0.046, 3.49, 17.525], [10.116, 8.46, 13.398]]}, "run_times": ["melt and quench of 2 cells with the learned potential PET-MAD, 64 runs (168 atoms): 3,576 to 6,918 s each on 4 vCPUs (AMD EPYC, Intel Xeon).", "r²SCAN relaxation, 127 runs (168 atoms): 183 to 1,219 s each on 16 vCPUs (AMD EPYC, Intel Xeon).", "HSE06 single point, 4 runs (168 atoms): 518 to 1,259 s each on 16 vCPUs (AMD EPYC, Intel Xeon)."]}